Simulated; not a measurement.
{"reaction": "[SeO₃(OH)]⁻ + 2 H⁺ + 2 e⁻ ⇌ [SeO₂(OH)]⁻ + H₂O", "what": "Reduction of Se(VI) with only water's ligands, at a net charge of −1, to Se(IV), with a proton for each electron", "about": "An equilibrium in water at 25 °C and infinite dilution, of the sort that decides what wet etches, cleans and polishes dissolve and keep in solution. A complex here has one central atom, and is given in its lowest form found, with whatever number of bound waters that has. Ions and ligands are crossed to fill series, so many of these species would really precipitate, polymerise or react further, or form too slowly to be seen, and none of that is considered.", "series": ["Reduction of M(VI) with only water's ligands, at a net charge of −1, to M(IV), with a proton for each electron", "Reduction of Se(VI) with only water's ligands, at a net charge of q, to Se(IV), with a proton for each electron"], "method": {"solvent": "There are two models of the water, both inside a continuum. The fuller one gives each solute 12 explicit outer waters, beyond any that are bound to its centre. The other has no outer waters. The continuum has no hydrogen bonds, and hydrates small or highly charged ions too weakly, so without outer waters a reaction that neutralises charge is often too favourable by many powers of ten.", "structures": "The learned potential OrbMol-v2, with a cheap continuum and corrections from DFT, searched the number of bound waters, the donors, the protons' places, the shape and the conformation. The lowest forms were then relaxed in B3LYP-D4 by PySCF, in C-PCM water with SMD's radii, with def2-SVP on H to F, def2-TZVP on heavier atoms (less the main groups' f functions), and diffuse functions on N, chalcogens and halogens. They were ranked by their free energy in ωB97M-V, the main method, less 8 kJ/mol for each bound water, which is our estimate of its gain from outer waters. The lowest was given outer waters, as were any close second and any likely form with one or two more bound waters, which may last only among outer ones. The lowest of those was then taken, by that method and the potential's vibrations, or by DFT's own where those were in doubt. It's used in every method. The model with no outer waters uses the form from which that cluster was begun, which needn't be its own lowest. Except under its clusters, a species is described below as it is with no outer waters.", "outer_waters": "The learned potential searched about 250 arrangements of the outer waters on that form, and B3LYP-D4 relaxed the whole of the likeliest cluster in which the solute keeps its protons and ligands. Its vibrations are from one-sided differences of DFT's forces, less the potential's estimate of their anharmonic error. A solute X has the chemical potential of X(H₂O)₁₂, less that of (H₂O)₁₂ at a twelfth of the liquid's concentration. One minimum so stands for the liquid's many arrangements. Bound waters may come off as it relaxes, which leaves more than 12 outer ones, and those further ones are subtracted at water's own chemical potential. The solute's conformation isn't searched again among the waters, so it may keep an inner hydrogen bond that they would really open. A free ligand, or an ion with only water's ligands, usually has the mean of two or three independent searches. Any CCSD(T) value with outer waters is ωB97M-V's, plus what CCSD(T) changes in the reaction without them, in which each proton is for this counted as H₃O⁺ less H₂O. There is none if a species has another form among the waters.", "free_energies": "All methods share the terms for nuclear motion: a rigid rotor with B3LYP-D4's unscaled harmonic vibrations, from differences of its forces, with Grimme's free-rotor entropy for modes under about 100 cm⁻¹. Small imaginary wavenumbers, which waters' nearly free turns often give, count as real. The terms include the spin's multiplicity and the symmetry number, which for a complex and its clusters is that of its donors on the nearest ideal polyhedron, halved if it's chiral and its ligand isn't. A linear complex has the whole molecule's, if that is larger. Other forms, conformers and orbital degeneracy aren't counted. Solutes are at 1 mol/L, and water is the pure liquid.", "energies": "Final energies are single points by PySCF, in the def2-TZVPD basis with density fitting, in SMD's continuum of water at 25 °C, with SMD18's radii for Br and I and at least 2 Å for each metal. Elements past Kr have def2's scalar-relativistic core potentials, and there is no other relativity, no spin–orbit coupling and no counterpoise correction. The second continuum is C-PCM, with 1.2 times the van der Waals radii (1.32 Å for H, and at least 2.4 Å for metals) and no surface tensions. The values in a vacuum are on the same structures. There most ions with two or more negative charges don't bind their last electrons, which only the basis holds in. CCSD(T) is a composite estimate of its basis limit in a vacuum, with ωB97M-V's solvation energy added: Hartree–Fock in quadruple zeta, MP2's correlation extrapolated from triple and quadruple zeta (both by PySCF), and Psi4's DLPNO-CCSD(T) less its local MP2 in triple zeta, with its normal cut-offs, but for a tight one on pairs and looser ones on triples. The bases are jun-cc-pV(n+d)Z for H, B to F and Al to Cl, cc-pwCVnZ for the d block, and aug-cc-pwCVnZ less its highest diffuse shell for the heavier p block, with core potentials from Cu on. The d block's outer cores and the heavier p block's d shells are correlated, and other cores are frozen. On 14 small reactions of ours, the local approximation was 0.014 eV (0.6% of their mean size) from canonical CCSD(T) on average, and at most 0.04 eV (3%), and bound every complex a little too weakly.", "water": "With outer waters, a water molecule's chemical potential is the step from (H₂O)₁₂ to (H₂O)₁₃, by the means of about 16 searches of each. Without them, it's that of one molecule in the continuum, at 55.34 mol/L.", "electrons": "The electron is at the standard hydrogen electrode, with H₂ gas at 1 bar calculated in the same method.", "properties": "Charges, spins and Wiberg's bond orders are of ωB97M-V's orbitals in SMD, in intrinsic atomic orbitals that are built on the free atoms' Hartree–Fock orbitals. The frontier levels are that calculation's too, where the lowest empty one is often a diffuse state, and the dipole is about the centre of mass.", "tests": "Of 464 species that were searched again with twice the starts, 13 came out over 14 kJ/mol lower with outer waters, which is 2.5 powers of ten in a constant, and 13 as much higher. The largest fall was 25 kJ/mol. Of 925 searches of outer waters on ions that had several, 1 ended over 25 kJ/mol above their middle one, or the lower of two. Such a stray is left out, but wouldn't be noticed in a complex with a ligand, which nearly always has only one. In 189 reactions with no outer waters, ωB97M-V/def2-QZVPPD was 2.9 kJ/mol from the main method on average (4.2% of their free energies' mean size). In 189 reactions with no outer waters, ωB97M-V by Psi4 was 0.9 kJ/mol from the main method on average (1.3% of their free energies' mean size).", "runs": "The runs below include those on rival forms, whose warnings needn't apply to the forms that are used."}, "results": [{"model": "with 12 outer waters", "equation": "[SeO₃(OH)]⁻ + 2 H⁺ + 2 e⁻ ⇌ [SeO₂(OH)]⁻ + H₂O", "known_error": "Against 76 potentials that were measured, or follow from measured constants, ωB97M-V's values with 12 outer waters were 0.20 V off on average (34% of their mean size), with a mean error of +0.12. The other methods' average misses were: PBE0-D3(BJ) 0.19, r²SCAN-D4 0.31, CCSD(T) 0.08 (on 12). Between like-charged cases that differ only in the ion or the ligand, the 104 changes were off by 35% of their measured mean size, and 96% of the 83 of 0.2 V or more had the right sign. Within one oxidation state, the 46 changes were off by 14% of their measured mean size, and 100% of the 35 of 0.2 V or more had the right sign. The check of ωB97M-V, whose marks were 0.3 V, 50% and 85%, was passed. For the 6 with this case's charges, the mean error was +0.17, with a standard deviation of 0.39. For the 2 with this ion, the mean error was −0.12. For the 47 with only water's ligands, the mean error was +0.14, with a standard deviation of 0.27.", "scatter": "Independent searches of one solute's outer waters scatter by about 6 kJ/mol, which here is a standard deviation of about 0.02 in the value.", "standard potential against the hydrogen electrode, in V": {"ωB97M-V": 0.89, "PBE0-D3(BJ)": 0.87, "r²SCAN-D4": 0.81, "CCSD(T)": 0.98}, "agreement": "The 4 methods agree in sign, and span 0.17, or 19% of ωB97M-V's value. They share the structures and the model of the water, whose errors aren't in that spread."}, {"model": "with no outer waters", "equation": "[SeO₃(OH)]⁻ + 2 H⁺ + 2 e⁻ ⇌ [SeO₂(OH)]⁻ + H₂O", "known_error": "Against 76 potentials that were measured, or follow from measured constants, ωB97M-V's values with no outer waters were 0.47 V off on average (83% of their mean size), with a mean error of +0.43. The other methods' average misses were: PBE0-D3(BJ) 0.36, r²SCAN-D4 0.27, LC-ωPBE-D3(BJ) 0.44, CCSD(T) 0.29 (on 12). Between like-charged cases that differ only in the ion or the ligand, the 104 changes were off by 29% of their measured mean size, and 99% of the 83 of 0.2 V or more had the right sign. Within one oxidation state, the 46 changes were off by 18% of their measured mean size, and 100% of the 35 of 0.2 V or more had the right sign. The check of ωB97M-V, whose marks were 0.3 V, 50% and 85%, was missed. For the 6 with this case's charges, the mean error was +0.29, with a standard deviation of 0.45. For the 2 with this ion, the mean error was −0.16. For the 47 with only water's ligands, the mean error was +0.43, with a standard deviation of 0.37.", "standard potential against the hydrogen electrode, in V": {"ωB97M-V": 0.92, "PBE0-D3(BJ)": 0.89, "r²SCAN-D4": 0.83, "LC-ωPBE-D3(BJ)": 0.86, "CCSD(T)": 1.01}, "agreement": "The 5 methods agree in sign, and span 0.18, or 20% of ωB97M-V's value. They share the structures and the model of the water, whose errors aren't in that spread.", "in_another_continuum": {"ωB97M-V in C-PCM": 0.87}}], "change_per_unit_of_pH_V": -0.059, "free_energy's_parts_kJ_per_mol, with H₂ as the reductant": {"ωB97M-V energy in a vacuum": -138.0, "ωB97M-V SMD solvation": -59.4, "B3LYP-D4 nuclear motion, with spin and symmetry": 19.7, "total with no outer waters": -177.8, "ωB97M-V change to the model with outer waters": 5.7, "total with 12 outer waters": -172.1}, "second_search": {"about": "The species were searched again, with twice the starts and other random numbers, and their outer waters once more. The record's other values are the first search's.", "equation": "[SeO₃(OH)]⁻ + 2 H⁺ + 2 e⁻ ⇌ [SeO₂(OH)]⁻ + H₂O", "ωB97M-V's standard potential against the hydrogen electrode, in V": {"with 12 outer waters": 0.88, "with no outer waters": 0.92}, "ωB97M-V_free_energy_above_the_first_search's_form_with_no_outer_waters_kJ_per_mol": {"[SeO₃(OH)]⁻": 0.2, "[SeO₂(OH)]⁻": 0.1}}, "species": [{"species": "[SeO₃(OH)]⁻", "spin": "singlet", "coordination_number": 4, "shape": "tetrahedral", "bonds_to_the_centre": [{"donor": "O", "B3LYP-D4_lengths_Å": [1.633, 1.637, 1.637], "ωB97M-V_bond_orders": [1.06, 1.06, 1.06]}, {"donor": "OH", "B3LYP-D4_lengths_Å": [1.79], "ωB97M-V_bond_orders": [0.65]}], "ωB97M-V_charges_e": {"Se": 2.5, "O, on average": -1.03, "OH": -0.4}, "most_positive_proton": {"on": "O", "ωB97M-V_charge_e": 0.429, "B3LYP-D4_bond_length_Å": 0.977}, "ωB97M-V_levels_eV": {"highest filled": -10.586, "lowest empty": 0.644}, "ωB97M-V_dipole_D": 4.32, "ωB97M-V_SMD_solvation_energy_kJ_per_mol": -289.8, "CCSD_T1_diagnostic": 0.0175, "B3LYP-D4_zero_point_energy_kJ_per_mol": 58.6, "symmetry_number": 3, "searched": {"relaxations by the learned potential": 264, "constitutions ranked by DFT": 4, "forms that DFT began to relax": 2}, "B3LYP-D4_harmonic_wavenumbers_cm⁻¹": "183 284 288 336 342 348 596 840 877 887 1104 3704", "B3LYP-D4_atoms_Å": "Se 0.000 0.000 0.000; O -1.141 -1.129 0.300; O 1.054 -0.889 -1.142; O 0.940 0.373 1.287; O -0.542 1.314 -0.813; H 1.791 -0.306 -1.406", "its_clusters_with_outer_waters": [{"hydrogen_bonds_given_to_the_outer_waters": 1, "hydrogen_bonds_taken_from_them": 6, "ωB97M-V_charge_on_them_e": -0.17, "B3LYP-D4_bonds_to_the_centre_Å": {"O": [1.634, 1.647, 1.648], "OH": [1.736]}, "ωB97M-V_chemical_potential_less_that_with_no_outer_waters_kJ_per_mol": -0.5}, {"hydrogen_bonds_given_to_the_outer_waters": 1, "hydrogen_bonds_taken_from_them": 7, "ωB97M-V_charge_on_them_e": -0.2, "B3LYP-D4_bonds_to_the_centre_Å": {"O": [1.641, 1.644, 1.648], "OH": [1.727]}, "ωB97M-V_chemical_potential_less_that_with_no_outer_waters_kJ_per_mol": -5.3}, {"hydrogen_bonds_given_to_the_outer_waters": 1, "hydrogen_bonds_taken_from_them": 7, "ωB97M-V_charge_on_them_e": -0.22, "B3LYP-D4_bonds_to_the_centre_Å": {"O": [1.638, 1.644, 1.653], "OH": [1.73]}, "ωB97M-V_chemical_potential_less_that_with_no_outer_waters_kJ_per_mol": -1.4}], "the_first_cluster's_B3LYP-D4_atoms_Å": "Se 0.000 0.000 0.000; O -1.607 -0.199 -0.219; O 0.730 -0.910 -1.285; O 0.545 -0.614 1.427; O 0.496 1.561 -0.187; H 1.799 -0.825 -1.285; O 3.277 1.592 0.153; H 2.296 1.671 0.107; H 3.473 1.485 1.096; O -2.616 -2.849 -0.476; H -2.307 -1.927 -0.347; H -2.382 -3.310 0.366; O 4.171 -2.975 -0.195; H 3.824 -3.833 -0.565; H 5.122 -3.100 -0.059; O 2.231 -2.764 1.804; H 1.698 -1.965 1.598; H 2.985 -2.747 1.175; O -1.748 -4.149 1.820; H -1.546 -3.354 2.367; H -0.874 -4.445 1.479; O -0.221 -3.502 -1.659; H -1.159 -3.377 -1.372; H 0.163 -2.604 -1.562; O 3.029 -5.279 -1.030; H 2.583 -5.151 -1.900; H 2.283 -5.265 -0.391; O -1.227 -1.796 3.180; H -0.615 -1.337 2.559; H -0.719 -1.900 3.998; O 1.535 -4.788 -3.331; H 1.166 -5.588 -3.735; H 0.788 -4.383 -2.830; O 3.210 -0.703 -1.336; H 3.389 0.071 -0.745; H 3.617 -1.500 -0.912; O 0.755 -4.754 0.616; H 1.265 -4.043 1.081; H 0.416 -4.314 -0.201; O -1.470 3.513 0.190; H -0.780 2.824 0.069; H -0.976 4.318 0.405"}, {"species": "[SeO₂(OH)]⁻", "spin": "singlet", "coordination_number": 3, "shape": "trigonal pyramidal", "bonds_to_the_centre": [{"donor": "O", "B3LYP-D4_lengths_Å": [1.669, 1.672], "ωB97M-V_bond_orders": [1.1, 1.09]}, {"donor": "OH", "B3LYP-D4_lengths_Å": [1.883], "ωB97M-V_bond_orders": [0.64]}], "ωB97M-V_charges_e": {"Se": 1.7, "O, on average": -1.1, "OH": -0.49}, "most_positive_proton": {"on": "O", "ωB97M-V_charge_e": 0.399, "B3LYP-D4_bond_length_Å": 0.975}, "ωB97M-V_levels_eV": {"highest filled": -9.383, "lowest empty": 1.076}, "ωB97M-V_dipole_D": 7.21, "ωB97M-V_SMD_solvation_energy_kJ_per_mol": -318.4, "CCSD_T1_diagnostic": 0.0211, "B3LYP-D4_zero_point_energy_kJ_per_mol": 47.5, "symmetry_number": 1, "searched": {"relaxations by the learned potential": 264, "constitutions ranked by DFT": 5, "forms that DFT began to relax": 7}, "B3LYP-D4_harmonic_wavenumbers_cm⁻¹": "189 275 310 360 469 788 828 995 3729", "B3LYP-D4_atoms_Å": "Se 0.000 0.000 0.000; O -0.166 1.225 -1.121; O 1.420 0.301 0.830; O 0.589 -1.304 -1.225; H 0.717 -2.132 -0.728", "its_clusters_with_outer_waters": [{"hydrogen_bonds_given_to_the_outer_waters": 1, "hydrogen_bonds_taken_from_them": 5, "ωB97M-V_charge_on_them_e": -0.29, "B3LYP-D4_bonds_to_the_centre_Å": {"O": [1.681, 1.682], "OH": [1.835]}, "ωB97M-V_chemical_potential_less_that_with_no_outer_waters_kJ_per_mol": 1.6}, {"hydrogen_bonds_given_to_the_outer_waters": 1, "hydrogen_bonds_taken_from_them": 8, "ωB97M-V_charge_on_them_e": -0.44, "B3LYP-D4_bonds_to_the_centre_Å": {"O": [1.683, 1.688], "OH": [1.835]}, "ωB97M-V_chemical_potential_less_that_with_no_outer_waters_kJ_per_mol": -10.6}, {"hydrogen_bonds_given_to_the_outer_waters": 1, "hydrogen_bonds_taken_from_them": 6, "ωB97M-V_charge_on_them_e": -0.38, "B3LYP-D4_bonds_to_the_centre_Å": {"O": [1.677, 1.691], "OH": [1.834]}, "ωB97M-V_chemical_potential_less_that_with_no_outer_waters_kJ_per_mol": -8.2}], "the_first_cluster's_B3LYP-D4_atoms_Å": "Se 0.000 0.000 0.000; O -0.433 1.138 -1.159; O 1.661 0.186 0.186; O -0.059 -1.471 -1.096; H 0.105 -2.294 -0.548; O -1.719 2.951 -4.980; H -2.359 3.251 -4.283; H -2.273 2.649 -5.715; O -1.745 -1.560 -3.298; H -1.364 -0.735 -3.681; H -1.219 -1.654 -2.472; O 1.866 -0.137 -4.924; H 1.671 -0.333 -5.853; H 1.024 0.244 -4.558; O 2.546 -1.142 2.473; H 2.215 -0.624 1.702; H 2.810 -1.992 2.070; O 3.438 -1.474 -1.088; H 3.054 -1.786 -1.942; H 2.771 -0.850 -0.711; O 3.087 -3.372 0.771; H 3.741 -4.085 0.723; H 3.306 -2.736 0.033; O -3.346 3.728 -2.938; H -4.283 3.815 -3.173; H -3.306 2.964 -2.299; O -3.127 1.657 -1.221; H -2.158 1.459 -1.170; H -3.523 0.854 -1.634; O -0.428 0.797 -3.854; H -0.376 0.958 -2.878; H -0.884 1.580 -4.249; O 0.410 -3.669 0.379; H 0.218 -4.483 -0.110; H 1.390 -3.676 0.524; O -4.147 -0.652 -2.392; H -4.691 -0.458 -3.170; H -3.299 -1.021 -2.758; O 2.365 -2.395 -3.467; H 2.190 -1.603 -4.036; H 3.019 -2.916 -3.957"}], "run_times": ["a search by a learned potential (OrbMol-v2, with a cheap continuum), with single points by B3LYP-D4 in C-PCM water in PySCF, 3 runs (3 to 9 atoms): 18 to 78 s each on 8 vCPUs (AMD EPYC).", "relaxation of the likeliest forms by B3LYP-D4 in C-PCM water, in PySCF, 7 runs (3 to 8 atoms): 17 to 142 s each on 4 vCPUs (AMD EPYC).", "a search by a learned potential (OrbMol-v2, with a cheap continuum), with single points and forces by B3LYP-D4 in C-PCM water in PySCF, 2 runs (8 to 9 atoms): 61 to 66 s each on 8 vCPUs (AMD EPYC, Intel Xeon).", "vibrations by B3LYP-D4 in C-PCM water, in PySCF, 6 runs (2 to 6 atoms): 5 to 60 s each on 4 vCPUs (AMD EPYC, Intel Xeon).", "def2-TZVPD single points in PySCF, in four functionals in SMD water, and in ωB97M-V also in C-PCM and a vacuum, 8 runs (2 to 6 atoms): 5 to 77 s each on 4 vCPUs (AMD EPYC, Intel Xeon).", "a search of outer waters by a learned potential (OrbMol-v2, with a cheap continuum), 8 runs (41 to 42 atoms): 363 to 757 s each on 32 vCPUs (AMD EPYC, Intel Xeon).", "relaxation with outer waters by B3LYP-D4 in C-PCM water, in PySCF, 8 runs (41 to 42 atoms): 395 to 2,038 s each on 16 vCPUs (AMD EPYC, Intel Xeon).", "vibrations with outer waters by B3LYP-D4 in C-PCM water, in PySCF, 8 runs (41 to 42 atoms): 1,139 to 1,717 s each on 32 vCPUs (AMD EPYC, Intel Xeon).", "def2-TZVPD single points in PySCF, in three functionals in SMD water, 8 runs (41 to 42 atoms): 483 to 612 s each on 16 vCPUs (AMD EPYC, Intel Xeon).", "a search for forms with more bound waters by a learned potential (OrbMol-v2, with a cheap continuum), with single points by B3LYP-D4 in C-PCM water in PySCF, 2 runs (8 atoms): 22 to 25 s each on 8 vCPUs (AMD EPYC).", "a search by a learned potential (OrbMol-v2, with a cheap continuum), with single points by B3LYP-D4 in C-PCM water in PySCF, 2 runs (8 to 9 atoms): 55 to 75 s each on 16 vCPUs (AMD EPYC).", "a search by a learned potential (OrbMol-v2, with a cheap continuum), with single points and forces by B3LYP-D4 in C-PCM water in PySCF, 2 runs (8 to 9 atoms): 59 to 65 s each on 16 vCPUs (AMD EPYC).", "relaxation by B3LYP-D4 in C-PCM water, in PySCF (2 atoms): 17 s on 4 vCPUs (AMD EPYC)."]}